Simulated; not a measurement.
{"formula": "Li2MoF6", "space_group": "P4_2/mnm", "property": "phonon spectrum", "method": {"name": "harmonic phonons by finite displacements in r²SCAN+U", "program": "Our DFT code for the forces and phonopy 4.13 for the interpolation, with our own scripts for the force constants and sums", "known_error": "In our tests of r²SCAN, 11 of 136 crystals with a measured structure had an imaginary mode, and in 7 crystals whose lowest mode was at 20i to 73i cm⁻¹, VASP's lay within 9 cm⁻¹ of it."}, "notes": ["The force constants are from frozen waves at 6 distinct wavevectors, on a superlattice that is at least 9 Å across.", "The LO–TO splitting is from Born charges and ε∞ found by perturbation theory in our DFT code with PBEsol+U, on the crystal as relaxed in PBEsol+U, with a U of 4.38 eV on Mo, so the longitudinal modes and the highest frequency are less sure than the rest.", "The optical frequencies at Γ are without the shift of the longitudinal modes.", "The zone's boundary is listed only where a wave doubles the cell.", "The dispersion's lines are in the reciprocal axes of the conventional cell, and run from Γ up to the wave that doubles the primitive cell. A point with * is interpolated, which is least sure for the lowest branches, and can make a real mode imaginary. At ζ = 0 the longitudinal modes have their shift for that direction. On a superlattice under 10 Å across, a low mode with * can be off by half or more, as one was in our test of HfVGe.", "A negative frequency is an imaginary one.", "The remaining notes are on the crystal's structure and ground state.", "The gap in r²SCAN+U may be too narrow, but a U on Mo or W can also open a gap in a crystal that is really a metal.", "r²SCAN+U can choose the wrong magnetic order, or give one to a crystal that really has none."], "caution": "Some of these results are doubtful; see the notes after them.", "structure": {"cell": {"a": 4.644, "c": 9.221}, "sites": [["Li", "4e", 0, 0, 0.3356], ["Mo", "2a", 0, 0, 0], ["F", "4f", 0.2971, 0.2971, 0], ["F", "8j", 0.3051, 0.3051, 0.3367]], "relaxed_in": "r²SCAN+U (U = 2.7 eV on Mo)", "starting_structure": "a measured one from the Crystallography Open Database"}, "values": {"has_imaginary_modes": null, "most_imaginary_frequency_cm-1": null, "most_imaginary_at": null, "highest_frequency_cm-1": null, "optical_frequencies_at_gamma_cm-1": null, "highest_longitudinal_frequency_at_gamma_cm-1": null, "frequencies_at_zone_boundary_cm-1": null, "dispersion_cm-1": null, "density_of_states": null, "mean_frequency_cm-1": null, "zero_point_energy_meV_per_atom": null, "vibrational_entropy_J_per_K_mol_atoms": null, "isochoric_heat_capacity_J_per_K_mol_atoms": null}, "ground_state": {"method": "r²SCAN+U", "program": "our DFT code", "energy_above_hull_meV_per_atom": 0, "magnetic_order": "ferromagnetic", "kind_of_order_is_decided_in_this_method": false}, "notes_on_the_results": {"notes": ["There are imaginary modes at 6 of the 6 wavevectors that were calculated. The lowest calculated mode is 898i cm⁻¹ at Γ. It has 92% of its kinetic energy on F. F moves furthest. So the crystal, as calculated, would distort at 0 K. But the noise in the force constants is put at 0.25 eV/Å², far above the usual. With a Hubbard U that can mean that the slightest shifts rearrange the electrons, so that the forces aren't proportional to them. The size of that frequency then means little.", "The sums over the modes don't count as values, since they need every mode to be real. With every imaginary mode, which is 3.7% of all, taken as a real one of the same size, the sums over the zone give a mean frequency of 315 cm⁻¹, a zero-point energy of 58.5 meV per atom, and at 298 K an entropy of 21.5 and a heat capacity of 20.2 J/(K·mol of atoms). The lowest gap in the spectrum runs from 452 to 490 cm⁻¹.", "With a Hubbard U, so large an imaginary mode, beside unusually noisy force constants, probably means that the electrons' calculated state is itself unstable, or nearly so, to an order of charges or orbitals that its cell or symmetry leaves out. It then doesn't show that the real crystal distorts. So none of its frequencies counts as a value.", "The forces are those of its calculated ferromagnetic order at 0 K.", "The remaining notes are on the crystal's structure and ground state.", "The magnetic order is undecided, since the lowest states are too close to rank with confidence.", "The gap depends on the order: in r²SCAN+U and on the same k-points, another state, with opposed spins and no net moment, has a gap that is 0.08 eV wider."]}, "run_times": {"this_property": ["Our DFT code, r²SCAN+U single point (18 atoms, 128 k-points, spin-polarised): 22 s on 4 vCPUs (AMD EPYC).", "Our DFT code, r²SCAN+U single point, 41 runs (spin-polarised): from 40 s (18 atoms, 128 k-points) to 2.3 min (36 atoms, 64 k-points) on 16 vCPUs (AMD EPYC), summing to 58 min.", "Our DFT code, PBEsol+U single point, 5 runs (18 atoms, spin-polarised): from 8 s (32 k-points, light settings) to 15 s (192 k-points) on 4 vCPUs (AMD EPYC), summing to 50 s.", "Our DFT code, PBEsol+U search for the lowest filling of the orbitals, 2 runs (18 atoms, 18 k-points, spin-polarised, light settings): 5 to 33 s each on 4 vCPUs (AMD EPYC).", "Our DFT code, PBEsol+U relaxation (18 atoms, 75 k-points, spin-polarised, 6 steps): 18 s on 4 vCPUs (AMD EPYC).", "Our DFT code, PBEsol+U single point with band energies (18 atoms, 192 k-points, bands at 59 k-points, spin-polarised): 10 s on 16 vCPUs (AMD EPYC).", "Our DFT code, PBEsol+U single point with band energies (18 atoms, 192 k-points, bands at 12 k-points, spin-polarised): 18 s on 4 vCPUs (AMD EPYC).", "Our DFT code, PBEsol+U DFPT permittivity and Born charges with their ground state (18 atoms, 64 k-points, further k-points of its own for the field's response, spin-polarised): 44 s on 16 vCPUs (AMD EPYC).", "phonopy, phonon spectrum and thermal properties from given force constants (18 atoms): 3 s on 4 vCPUs (AMD EPYC).", "phonopy, phonon density of states from given force constants (18 atoms): 2 s on 4 vCPUs (AMD EPYC).", "phonopy, phonon dispersion from given force constants (18 atoms): 1 s on 4 vCPUs (AMD EPYC).", "Together these used 16 vCPU-hours."]}}